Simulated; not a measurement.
{"formula": "Y2Sc4S9", "space_group": "P-3c1", "property": "Bader charges", "method": {"name": "r²SCAN, with Bader's analysis of the density", "program": "our DFT code", "known_error": "In our tests on over 100 crystals, our DFT code's and VASP's mean charges of an element differed by 0.01 e in the median, and by about 0.3 e at most, in perchlorates, where our DFT code's match a calculation with all the electrons."}, "notes": ["A Bader charge is not an oxidation state: in a salt it's usually smaller, and in an alloy it also counts how the atoms share the space.", "Our own script averages the atoms' charges, and gives any maximum of the density on a bond between two like atoms of a non-metal or metalloid to those atoms.", "The remaining notes are on the crystal's structure and ground state.", "The gap in r²SCAN is typically 20 to 30% too narrow, by our tests."], "structure": {"cell": {"a": 6.603, "c": 17.906}, "sites": [["Y", "4c", 0, 0, 0.1485], ["Sc", "4d", "1/3", "2/3", 0.0118], ["Sc", "4d", "1/3", "2/3", 0.3191], ["S", "6f", 0.318, 0, 0.25], ["S", "12g", 0.0241, 0.3773, 0.9172]], "relaxed_in": "r²SCAN", "starting_structure": "a calculated one from the Alexandria database"}, "values": {"mean_charges_e": {"Y": 2.05, "Sc": 1.9, "S": -1.3}, "mean_basin_volumes_Å3": {"Y": 14.6, "Sc": 10.3, "S": 29.7}}, "ground_state": {"method": "r²SCAN", "program": "our DFT code", "energy_above_hull_meV_per_atom": 52, "magnetic_order": "none"}, "run_times": {"this_property": ["Our DFT code, r²SCAN single point with Bader charges (30 atoms, 72 k-points): 15 s on 16 vCPUs (AMD EPYC)."]}}